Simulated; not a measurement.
{"formula": "Ca2Pt3Si", "space_group": "R-3m", "property": "orbital make-up of the electronic states", "method": {"name": "r²SCAN, with Löwdin's projections of the states", "program": "our DFT code", "known_error": "In our tests on 61 crystals, our DFT code and VASP agreed within 0.05 eV on a centre and 1 point on a share nine times in ten, but another choice of orbitals often changes a share by 10 to 60% of itself, and typically moves a centre by 0.1 eV, or by 0.3 for an early metal's d and 0.7 for a metal's p."}, "notes": ["Our DFT code projects the states on free atoms' orbitals, made orthogonal by Löwdin's method, and our own script averages over energy, so counts and shares are approximate.", "A shell's centre is the mean energy of the middle 80% of its filled states, over all its element's atoms, and its marks are the means around their 10% and 90% points. Its count includes its share of the bonds, so a formally empty shell has one too.", "Energies are from the Fermi level, and states are counted down to −12 eV, or −17 for Si 3p. A shell may have gaps between its marks, so its centre is a mean and needn't be a level. Weight in a distant band can pull a mark far out, and the centre too.", "Densities of states are of both spins, and are converged to about 5%, except beside narrow peaks and in dips. Those at the Fermi level are averaged over about 0.1 eV, so beside a steep edge they take in its tail.", "The rest of the states lies in shells that aren't named, such as most elements' outer s, or in no orbital, as between the atoms. Most metals' empty p shells aren't projected on, so their neighbours' counts and shares take in part of that weight.", "The empty d shell of Ca is projected on for the shares, and not for the counts.", "The d shell of Ca is wide enough to take in part of the neighbours' states, so its weight at the Fermi level can be too high.", "These states are calculated without spin–orbit coupling, which would split Pt 5d."], "values": {"filled_shells": {"Pt 5d": {"electrons_per_atom": 9.2, "centre_eV": -3.76, "lower_mark_eV": -5.6, "upper_mark_eV": -2.0}, "Si 3p": {"electrons_per_atom": 3.2, "centre_eV": -4.14, "lower_mark_eV": -6.9, "upper_mark_eV": -0.8}}, "states_at_the_fermi_level_per_eV_per_atom": 0.44, "mean_states_per_eV_per_atom_in_ranges_from_the_fermi_level": {"−1.5 to 0 eV": 0.35, "−0.3 to 0 eV": 0.33, "0 to 0.3 eV": 0.51, "0 to 1.5 eV": 0.41}, "shares_at_the_fermi_level_percent": {"Pt 5d": 26, "Ca 3d": 25, "Si 3p": 16, "the rest": 33}, "states_at_the_fermi_level_per_eV_per_atom_of_its_element": {"Ca 3d": 0.33, "Pt 5d": 0.23, "Si 3p": 0.44}}, "structure": {"cell": {"a": 5.572, "c": 11.991}, "sites": [["Ca", "6c", 0, 0, 0.3747], ["Pt", "9d", 0.5, 0, 0.5], ["Si", "3a", 0, 0, 0]], "relaxed_in": "r²SCAN", "starting_structure": "a calculated one from the Open Quantum Materials Database"}, "ground_state": {"method": "r²SCAN", "program": "our DFT code", "energy_above_hull_meV_per_atom": 5, "magnetic_order": "none"}, "notes_on_the_results": {"notes": ["Within 1.5 eV of the Fermi level the density of states, per eV and atom and averaged over about 0.1 eV, is highest (0.53) at +0.15 eV. Within 1.5 eV of the Fermi level it is lowest (0.28) at −1.05 eV."]}, "run_times": {"this_property": ["Our DFT code, r²SCAN single point with density of states, 2 runs (6 atoms, 8×8×8 k-mesh, 15×15×15 k-mesh for the density of states): 12 to 13 s each on 16 vCPUs (AMD EPYC).", "Of these, the runs added for the analysis of the shells (methods run: r²SCAN) used 3.2 vCPU-minutes.", "Of these, the runs added for the analysis of the Fermi level (methods run: r²SCAN) used 3.5 vCPU-minutes.", "A calculation may also rest on runs that weren't added for it."]}}